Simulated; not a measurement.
{"series": "Guests put into the same voids of amorphous Zr₆₁Ni₃₉, in which only the guest changes", "guest": "Cu", "host": "amorphous Zr₆₁Ni₃₉", "what": "One extra Cu atom, put in turn into each cell's roomiest void and the roomiest that lies 4.5 Å or more from that, and the lowest way that was found out of the place in which it comes to rest. That can be the site of a host atom, which it has pushed away. These are single hops, often uphill or with neighbours moving too, and not a path across the film.", "method": "Plane-wave PAW DFT in our DFT code, in neutral cells at the host's own lattice, with a Gaussian smearing of 0.1 eV and no vibrational terms. r²SCAN relaxed the atoms to about 0.025 eV/Å, and ran climbing-image elastic bands to 0.06, at the one k-point (¼, ¼, ¼) and without the program's default test that a top has only one unstable direction. Its energies are single points with a search for lower electronic states, on a shifted 2×2×2 mesh, with a smooth cutoff centred on 510 eV, and are extrapolated to no smearing. PBEsol and RPBE have the same structures, scaled to the host's volume in that functional, with no relaxation or search of their own, so a very low barrier can come out negative. They start from r²SCAN's state, or for a foreign guest from V to Ni afresh, with a moment on it.", "search": "The learned potential PET-MAD-S 1.6 let the guest fall, up to six times, to any lower state that it found within 2 Å or behind a barrier under 0.3 eV. It then pulled it in up to 16 directions until it rested in a well 2 Å or more away, and relaxed up to six of those paths. r²SCAN ran up to four of the lowest. From r²SCAN's start, the learned potential PET-MAD then made bands to up to 32 points around the guest, and r²SCAN ran up to three of the lowest. Where r²SCAN met a lower start, both searches proposed again from there, for up to six rounds in all. r²SCAN's lowest band from the last start that moves the guest 1.8 Å or more is given, with any that ends in a well preferred.", "definitions": "The solution energy is the cell's with the guest, less the host's and that of an atom of the guest's element. Where the host relaxed to a lower state once the guest was taken out, that state is the reference (host_settled_by_eV). The barrier is the path's top over its start, and the top over the element is the sum of those two. Any settling of the glass along the path counts in its top and end. An element's reference is its crystal, relaxed in each functional: face-centred cubic Cu. A rate is (kT/h) exp(−barrier/kT), with that prefactor assumed, for a guest that is already at the start. It ignores the hop back, and so is no rate of diffusion. Neighbours lie within 0.45 Å of the sum of the two covalent radii. Charges and volumes are Bader's, and are null where the program warned of unstable basins at or beside the guest, and for Be, whose charges proved erratic. Moments are Hirshfeld's, and in a host that is otherwise no magnet a small one on the cell alone may be an artefact. atoms_near lists those within 3.6 Å of the guest, by their x, y and z from it in Å. band is at the one k-point, and gives each image's distance of the guest from its start in Å, and its energy in eV. Of the other bands, an unfinished one was usually stopped as too high, so its top is no saddle, and one to no well ends under 0.05 eV below its top. band's_warnings are the program's own codes. estimated_change_at_a_relaxed_volume_eV comes from the pressures and the bulk modulus, and isn't included in any value.", "lab_check": "This missed its check. In 16 scored cases in glasses of metals alone, the main method's mean barrier was on average 48% from the measured activation energy of diffusion (Hahn et al., 1987; Dörner and Mehrer, 1991; Sharma et al., 1994; Faupel et al., 2003; Rigoni et al., 2024), and too low in all, where our mark was 20%. So these single hops' barriers and rates shouldn't be taken for those of long-range diffusion. Changes between guests in one glass were off by a mean of 0.18 eV, or 65% of their measured size, and 8 of the 8 over 0.3 eV had the right sign. Ag's mean barrier in CuZr was 32% over a doubtful measurement that we had set aside beforehand. No solution energy was checked.", "known_errors": "Sites differ, so in nitrides and carbides a case's mean solution energy has a standard error of about 0.24 eV (34% of its typical size), and its mean barrier one of 0.23 eV (18%). In other hosts those are 0.16 eV (26%) and 0.18 eV (16%). A missed path leaves a barrier too high, and a missed site leaves a solution energy too high and usually its barrier too low. A settling of the glass that no run exposed counts as binding, and leaves a solution energy too low. The later rounds of the search lowered the first round's top by over 0.1 eV in 161 of 791 voids. In 5% of hops the motion across the top is chiefly the host's, so the barrier of the guest's own step may differ. In 15 cases, a search twice as hard from another seed moved 90 solution energies by a mean of 0.24 eV (31% of their mean size): 22 down and 14 up by over 0.1 eV, and at worst by 2.0. It moved 88 barriers by a mean of 0.29 eV (22% of their mean size): 22 down and 24 up by over 0.1 eV, and at worst by 2.5. It moved those 15 cases' mean barriers by a mean of 0.16 eV (12% of their mean size). Going from the one k-point to the mesh moved 1309 barriers of voids and vacancies by a mean of 0.05 eV (5% of their mean size), and a 3×3×3 mesh then moved 16 voids' barriers by a mean of 0.02 eV (1% of their mean size). VASP's r²SCAN, on the same structures, differed from 23 barriers by a mean of 0.005 eV (0.5% of their mean size). The test of a top's order left 13 voids' barriers unchanged, 12 of them in metallic glasses. Three more, in trial cells of nitrides, gave no comparison, as the repeat found a lower start. No larger cell was tried.", "the_host": {"cells": "3 periodic cells with no surface, chosen from four or five for a low energy and no strong Bragg peak, though so small a cell can be partly ordered or demixed. Learned potentials quenched them from the melt (NEP89, under 1 GPa, at about 1 and 2 K/ps). The learned PET-MAD-S 1.6 annealed each briefly and kept whichever of 530 or more local disturbances, swaps of unlike atoms among them, lowered it, and r²SCAN relaxed it to about zero stress. Such a glass can still settle further, and a deposited film can be more porous, less pure or crystalline.", "atoms_in_a_cell": {"Ni": 39, "Zr": 61}, "in_r²SCAN_without_spin": {"density_g_cm3": 7.21, "one_cell's_rough_bulk_modulus_GPa": 120, "states_at_the_Fermi_level_per_eV_and_atom": 0.94}}, "over_the_voids": {"solution_energy_eV": {"count": 6, "mean": {"r²SCAN": 0.16, "PBEsol": 0.12, "RPBE": 0.14}, "r²SCAN's_range": [-0.42, 0.8], "r²SCAN's_standard_error": 0.18, "methods'_agreement_beyond_0.05_eV": {"on_each_member's_sign": {"agree": 4, "disagree": 0, "too_close_to_tell": 2}, "on_each_pair's_order": {"agree": 14, "disagree": 0, "too_close_to_tell": 1}}}, "barrier_eV": {"count": 6, "mean": {"r²SCAN": 0.54, "PBEsol": 0.57, "RPBE": 0.5}, "r²SCAN's_range": [0.29, 0.97], "r²SCAN's_standard_error": 0.1, "methods'_agreement_beyond_0.05_eV": {"on_each_member's_sign": {"agree": 6, "disagree": 0}, "on_each_pair's_order": {"agree": 12, "disagree": 1, "too_close_to_tell": 2}}}, "top_over_the_element_eV": {"count": 6, "mean": {"r²SCAN": 0.7, "PBEsol": 0.69, "RPBE": 0.64}, "r²SCAN's_range": [0.51, 1.12], "r²SCAN's_standard_error": 0.1, "methods'_agreement_beyond_0.05_eV": {"on_each_member's_sign": {"agree": 6, "disagree": 0}, "on_each_pair's_order": {"agree": 11, "disagree": 1, "too_close_to_tell": 3}}}}, "voids": [{"cell": 1, "solution_energy_eV": {"r²SCAN": 0.57, "PBEsol": 0.51, "RPBE": 0.54}, "barrier_eV": {"r²SCAN": 0.29, "PBEsol": 0.34, "RPBE": 0.31}, "top_over_the_element_eV": {"r²SCAN": 0.86, "PBEsol": 0.84, "RPBE": 0.85}, "end_over_start_eV": {"r²SCAN": 0.12, "PBEsol": 0.2, "RPBE": 0.17}, "log10_of_the_hop's_rate_per_s": {"100 °C": {"r²SCAN": 9.0, "PBEsol": 8.4, "RPBE": 8.7, "spread": 0.6}, "400 °C": {"r²SCAN": 11.0, "PBEsol": 10.6, "RPBE": 10.8, "spread": 0.4}}, "in_r²SCAN": {"start's_distance_from_the_void_Å": 2.3, "at_the_start": {"neighbours": {"Ni": {"count": 3, "shortest_Å": 2.38, "mean_Å": 2.55}, "Zr": {"count": 8, "shortest_Å": 2.47, "mean_Å": 2.94}}, "charge_e": null, "moment_μB": 0.0, "atoms_near": "Ni 1.12 -1.59 -1.37; Ni 2.13 0.86 -0.64; Zr -2.22 -0.29 1.06; Zr 2.35 -1.08 0.93; Zr 0.12 0.57 -2.72; Zr 0.43 1.28 2.46; Ni 0.04 -1.31 2.57; Zr -2.07 2.07 -0.96; Zr 0.98 2.98 -0.13; Zr -1.40 -2.07 -1.99; Zr -0.18 -3.16 0.79"}, "host_atoms_displaced_over_1_Å_at_the_start": {"Ni": 1}, "rise_in_the_cell's_pressure_on_insertion_GPa": 0.73, "estimated_change_at_a_relaxed_volume_eV": {"solution_energy": -0.02, "barrier": -0.01}, "at_the_top": {"neighbours": {"Ni": {"count": 3, "shortest_Å": 2.37, "mean_Å": 2.39}, "Zr": {"count": 6, "shortest_Å": 2.45, "mean_Å": 2.81}}, "charge_e": -0.96, "volume_Å³": 16.5, "moment_μB": 0.0, "atoms_near": "Ni 1.99 1.28 0.10; Ni 1.95 -1.19 -0.61; Ni -2.35 -0.56 0.26; Zr -0.99 0.48 2.19; Zr -0.44 -2.07 -1.46; Zr 0.87 0.88 -2.30; Zr -0.88 2.66 -0.12; Zr 0.71 -2.66 1.62; Zr -2.45 0.60 -2.04; Zr 3.11 -0.36 1.63"}, "moving_most_across_the_top": "the guest", "at_the_end": {"neighbours": {"Ni": {"count": 3, "shortest_Å": 2.33, "mean_Å": 2.41}, "Zr": {"count": 6, "shortest_Å": 2.49, "mean_Å": 2.78}}, "charge_e": null, "moment_μB": 0.0}, "jump_Å": 2.06, "neighbours_left_behind": 4, "other_atoms_that_moved_over_1_Å": ["Ni 1.7"], "band": [[0.0, 0.0], [0.2, 0.11], [0.6, 0.16], [0.9, 0.22], [1.4, 0.32], [1.8, 0.22], [2.1, 0.15]], "other_bands'_tops_eV": ["0.32", "0.32", "0.81 (unfinished)", "0.81 (unfinished)", "0.81 (unfinished)"], "moved_with_spin": false, "rise_in_the_cell's_pressure_from_start_to_top_GPa": 0.12}}, {"cell": 1, "solution_energy_eV": {"r²SCAN": 0.8, "PBEsol": 0.81, "RPBE": 0.76}, "barrier_eV": {"r²SCAN": 0.32, "PBEsol": 0.27, "RPBE": 0.25}, "top_over_the_element_eV": {"r²SCAN": 1.12, "PBEsol": 1.08, "RPBE": 1.01}, "end_over_start_eV": {"r²SCAN": -0.16, "PBEsol": -0.21, "RPBE": -0.15}, "log10_of_the_hop's_rate_per_s": {"100 °C": {"r²SCAN": 8.6, "PBEsol": 9.2, "RPBE": 9.5, "spread": 0.9}, "400 °C": {"r²SCAN": 10.7, "PBEsol": 11.1, "RPBE": 11.2, "spread": 0.5}}, "in_r²SCAN": {"start's_distance_from_the_void_Å": 0.3, "at_the_start": {"neighbours": {"Ni": {"count": 2, "shortest_Å": 2.52, "mean_Å": 2.53}, "Zr": {"count": 7, "shortest_Å": 2.45, "mean_Å": 2.8}}, "charge_e": -1.17, "volume_Å³": 17.5, "moment_μB": 0.0, "atoms_near": "Zr -2.07 0.97 0.87; Ni -0.31 2.22 -1.15; Ni -1.46 -2.06 -0.11; Zr -0.17 -0.46 -2.49; Zr 1.35 0.05 2.16; Zr 1.37 -2.27 0.06; Zr 2.19 1.24 -0.97; Zr 0.13 3.13 1.19; Zr -1.00 -2.23 2.36; Ni 3.49 -0.78 0.04"}, "host_atoms_displaced_over_1_Å_at_the_start": {}, "rise_in_the_cell's_pressure_on_insertion_GPa": 0.96, "estimated_change_at_a_relaxed_volume_eV": {"solution_energy": -0.04, "barrier": 0.0}, "at_the_top": {"neighbours": {"Ni": {"count": 2, "shortest_Å": 2.58, "mean_Å": 2.74}, "Zr": {"count": 6, "shortest_Å": 2.49, "mean_Å": 2.67}}, "charge_e": -1.07, "volume_Å³": 17.6, "moment_μB": 0.0, "atoms_near": "Zr 0.85 -0.99 2.12; Zr -2.49 0.27 0.06; Zr 1.77 0.70 -1.65; Ni -0.83 1.78 -1.67; Zr -0.42 2.67 0.63; Zr 0.71 -2.69 -0.40; Zr -0.71 -0.86 -2.68; Ni -1.08 0.77 2.58; Ni 2.93 -1.45 -0.39; Ni -2.06 -2.60 -0.55"}, "moving_most_across_the_top": "the guest", "at_the_end": {"neighbours": {"Ni": {"count": 3, "shortest_Å": 2.44, "mean_Å": 2.57}, "Zr": {"count": 6, "shortest_Å": 2.5, "mean_Å": 2.71}}, "charge_e": -1.05, "volume_Å³": 16.9, "moment_μB": 0.0}, "jump_Å": 2.17, "neighbours_left_behind": 4, "other_atoms_that_moved_over_1_Å": [], "band": [[0.0, 0.0], [0.4, 0.16], [0.9, 0.35], [1.4, 0.24], [1.9, 0.02], [2.1, -0.11], [2.2, -0.16]], "other_bands'_tops_eV": ["0.35", "0.35", "0.52 (unfinished)", "0.53 (unfinished)", "1.21 (unfinished)"], "moved_with_spin": false, "rise_in_the_cell's_pressure_from_start_to_top_GPa": 0.0}}, {"cell": 2, "solution_energy_eV": {"r²SCAN": -0.13, "PBEsol": -0.09, "RPBE": -0.13}, "barrier_eV": {"r²SCAN": 0.64, "PBEsol": 0.52, "RPBE": 0.56}, "top_over_the_element_eV": {"r²SCAN": 0.51, "PBEsol": 0.43, "RPBE": 0.42}, "end_over_start_eV": {"r²SCAN": 0.19, "PBEsol": 0.02, "RPBE": 0.12}, "log10_of_the_hop's_rate_per_s": {"100 °C": {"r²SCAN": 4.2, "PBEsol": 5.9, "RPBE": 5.4, "spread": 1.7}, "400 °C": {"r²SCAN": 8.3, "PBEsol": 9.3, "RPBE": 9.0, "spread": 1.0}}, "in_r²SCAN": {"start's_distance_from_the_void_Å": 0.4, "at_the_start": {"neighbours": {"Ni": {"count": 2, "shortest_Å": 2.54, "mean_Å": 2.69}, "Zr": {"count": 7, "shortest_Å": 2.53, "mean_Å": 2.8}}, "charge_e": null, "moment_μB": 0.0, "atoms_near": "Zr -1.60 -1.36 -1.41; Ni 0.20 1.59 -1.97; Zr 0.22 2.29 1.24; Zr 2.46 -0.51 0.80; Zr -0.50 -1.33 2.24; Zr 1.28 -0.81 -2.33; Ni -1.91 0.83 1.94; Zr -2.14 1.62 -1.13; Zr 1.02 -3.30 0.05; Ni 0.28 0.82 3.43; Zr 2.67 2.11 -0.98; Ni -2.02 -2.84 0.85"}, "host_atoms_displaced_over_1_Å_at_the_start": {}, "rise_in_the_cell's_pressure_on_insertion_GPa": 0.79, "estimated_change_at_a_relaxed_volume_eV": {"solution_energy": -0.03, "barrier": 0.0}, "at_the_top": {"neighbours": {"Ni": {"count": 1, "shortest_Å": 2.29, "mean_Å": 2.29}, "Zr": {"count": 8, "shortest_Å": 2.52, "mean_Å": 2.9}}, "charge_e": null, "moment_μB": 0.0, "atoms_near": "Ni 0.29 2.24 -0.41; Zr 1.09 -1.95 -1.16; Zr -2.55 0.74 0.28; Zr -1.72 -2.17 0.13; Zr -0.19 1.30 2.47; Zr 2.56 1.23 0.38; Zr 1.90 -1.35 1.87; Zr -1.53 -0.60 -2.77; Zr 1.74 1.40 -2.56"}, "moving_most_across_the_top": "Ni, 2.3 Å from the guest", "at_the_end": {"neighbours": {"Ni": {"count": 1, "shortest_Å": 2.65, "mean_Å": 2.65}, "Zr": {"count": 9, "shortest_Å": 2.68, "mean_Å": 2.94}}, "charge_e": null, "moment_μB": 0.0}, "jump_Å": 2.33, "neighbours_left_behind": 4, "other_atoms_that_moved_over_1_Å": ["Ni 2.8"], "band": [[0.0, 0.0], [0.4, 0.15], [0.9, 0.39], [1.6, 0.54], [2.1, 0.36], [2.3, 0.17], [2.3, 0.1]], "other_bands'_tops_eV": ["0.57", "0.57", "1.01", "1.15", "1.59 (unfinished)"], "moved_with_spin": false, "rise_in_the_cell's_pressure_from_start_to_top_GPa": -0.03}}, {"cell": 2, "doubts": ["Some of these results are doubtful; see the notes after them."], "solution_energy_eV": {"r²SCAN": 0.02, "PBEsol": -0.08, "RPBE": -0.07}, "barrier_eV": {"r²SCAN": 0.5, "PBEsol": 0.45, "RPBE": 0.4}, "top_over_the_element_eV": {"r²SCAN": 0.52, "PBEsol": 0.37, "RPBE": 0.34}, "end_over_start_eV": {"r²SCAN": 0.46, "PBEsol": 0.39, "RPBE": 0.39}, "log10_of_the_hop's_rate_per_s": {"100 °C": {"r²SCAN": 6.2, "PBEsol": 6.8, "RPBE": 7.5, "spread": 1.3}, "400 °C": {"r²SCAN": 9.4, "PBEsol": 9.8, "RPBE": 10.1, "spread": 0.7}}, "in_r²SCAN": {"start's_distance_from_the_void_Å": 1.6, "at_the_start": {"neighbours": {"Ni": {"count": 1, "shortest_Å": 2.58, "mean_Å": 2.58}, "Zr": {"count": 8, "shortest_Å": 2.5, "mean_Å": 2.86}}, "charge_e": null, "moment_μB": 0.0, "atoms_near": "Zr 1.68 -1.51 1.09; Ni -0.37 -2.53 -0.33; Zr 0.00 2.36 -1.15; Zr -1.91 1.28 1.27; Zr -2.10 -1.00 -1.49; Zr 0.96 -1.05 -2.38; Zr -1.53 -1.85 1.87; Zr 2.93 0.96 -1.05; Zr 0.68 0.64 3.15"}, "host_atoms_displaced_over_1_Å_at_the_start": {"Ni": 1}, "rise_in_the_cell's_pressure_on_insertion_GPa": 0.72, "estimated_change_at_a_relaxed_volume_eV": {"solution_energy": -0.03, "barrier": 0.0}, "at_the_top": {"neighbours": {"Ni": {"count": 2, "shortest_Å": 2.37, "mean_Å": 2.43}, "Zr": {"count": 6, "shortest_Å": 2.57, "mean_Å": 2.72}}, "charge_e": -1.22, "volume_Å³": 18.3, "moment_μB": 0.0, "atoms_near": "Ni -0.73 1.65 1.54; Ni 1.94 -1.13 1.07; Zr -1.13 0.69 -2.20; Zr 1.85 1.91 -0.22; Zr -0.51 -1.01 2.43; Zr 0.09 -2.69 -0.14; Zr -2.76 -0.73 0.10; Zr 1.99 -0.48 -2.01; Ni 0.98 1.81 -2.88"}, "moving_most_across_the_top": "Zr, 2.7 Å from the guest", "at_the_end": {"neighbours": {"Ni": {"count": 2, "shortest_Å": 2.39, "mean_Å": 2.46}, "Zr": {"count": 7, "shortest_Å": 2.58, "mean_Å": 2.85}}, "charge_e": -1.12, "volume_Å³": 18.3, "moment_μB": 0.0}, "jump_Å": 2.3, "neighbours_left_behind": 4, "other_atoms_that_moved_over_1_Å": ["Zr 1.5", "Ni 1.2"], "band": [[0.0, 0.0], [0.7, 0.13], [1.2, 0.06], [1.4, 0.11], [1.6, 0.22], [1.8, 0.44], [2.1, 0.51], [2.2, 0.48], [2.3, 0.45]], "other_bands'_tops_eV": ["0.89", "0.85 (unfinished)", "0.89 (unfinished)", "0.99 (unfinished)", "1.38 (unfinished)"], "proposed_paths_that_gave_no_band": 1, "moved_with_spin": false, "rise_in_the_cell's_pressure_from_start_to_top_GPa": -0.05}, "notes_on_the_results": {"doubts": ["The end lies under 0.05 eV below the top, on the band or in the single points, so the guest may fall straight back."]}}, {"cell": 3, "solution_energy_eV": {"r²SCAN": -0.42, "PBEsol": -0.44, "RPBE": -0.42}, "barrier_eV": {"r²SCAN": 0.97, "PBEsol": 1.22, "RPBE": 0.99}, "top_over_the_element_eV": {"r²SCAN": 0.54, "PBEsol": 0.78, "RPBE": 0.57}, "end_over_start_eV": {"r²SCAN": 0.21, "PBEsol": 0.39, "RPBE": 0.23}, "log10_of_the_hop's_rate_per_s": {"100 °C": {"r²SCAN": -0.1, "PBEsol": -3.6, "RPBE": -0.5, "spread": 3.5}, "400 °C": {"r²SCAN": 5.9, "PBEsol": 4.0, "RPBE": 5.7, "spread": 1.9}}, "in_r²SCAN": {"start's_distance_from_the_void_Å": 0.6, "at_the_start": {"neighbours": {"Ni": {"count": 3, "shortest_Å": 2.47, "mean_Å": 2.63}, "Zr": {"count": 7, "shortest_Å": 2.6, "mean_Å": 2.83}}, "charge_e": null, "moment_μB": 0.0, "atoms_near": "Ni 0.99 0.16 2.25; Ni -2.50 -0.01 -0.08; Zr -1.08 0.29 -2.35; Zr 0.77 2.55 -0.15; Zr 1.35 -2.05 -1.05; Zr -1.17 -2.15 1.30; Zr -1.40 0.87 2.24; Zr 2.79 0.09 0.31; Ni -1.24 -2.22 -1.44; Ni 1.43 -2.25 2.07; Zr -2.25 2.64 -0.40; Zr 1.82 1.35 -2.70"}, "host_atoms_displaced_over_1_Å_at_the_start": {}, "rise_in_the_cell's_pressure_on_insertion_GPa": 0.67, "estimated_change_at_a_relaxed_volume_eV": {"solution_energy": -0.01, "barrier": -0.05}, "at_the_top": {"neighbours": {"Ni": {"count": 2, "shortest_Å": 2.32, "mean_Å": 2.52}, "Zr": {"count": 7, "shortest_Å": 2.55, "mean_Å": 2.93}}, "charge_e": -1.13, "volume_Å³": 19.6, "moment_μB": 0.0, "atoms_near": "Ni 1.59 -1.70 -0.02; Zr -1.76 -0.90 1.61; Zr -1.81 1.42 -1.42; Zr 1.46 1.36 -1.82; Ni -2.15 -1.08 -1.25; Zr 2.44 0.66 1.15; Zr 0.43 2.94 0.94; Zr -0.78 -3.19 -0.24; Zr -0.38 -1.06 -3.18"}, "moving_most_across_the_top": "the guest", "at_the_end": {"neighbours": {"Ni": {"count": 2, "shortest_Å": 2.79, "mean_Å": 2.89}, "Zr": {"count": 7, "shortest_Å": 2.54, "mean_Å": 2.7}}, "charge_e": null, "moment_μB": 0.0}, "jump_Å": 3.18, "neighbours_left_behind": 6, "other_atoms_that_moved_over_1_Å": ["Ni 2.0", "Ni 1.7", "Zr 1.2", "Ni 1.2"], "band": [[0.0, 0.0], [0.4, 0.2], [0.6, 0.26], [2.0, 1.0], [2.9, 0.74], [3.1, 0.29], [3.2, 0.19]], "other_bands'_tops_eV": ["1.06", "1.06", "0.81 (to no well)", "0.81 (to no well)", "1.68 (unfinished)"], "moved_with_spin": false, "rise_in_the_cell's_pressure_from_start_to_top_GPa": 0.62}}, {"cell": 3, "solution_energy_eV": {"r²SCAN": 0.11, "PBEsol": 0.03, "RPBE": 0.14}, "barrier_eV": {"r²SCAN": 0.54, "PBEsol": 0.59, "RPBE": 0.51}, "top_over_the_element_eV": {"r²SCAN": 0.65, "PBEsol": 0.62, "RPBE": 0.65}, "end_over_start_eV": {"r²SCAN": 0.1, "PBEsol": 0.32, "RPBE": 0.24}, "log10_of_the_hop's_rate_per_s": {"100 °C": {"r²SCAN": 5.6, "PBEsol": 4.9, "RPBE": 6.0, "spread": 1.1}, "400 °C": {"r²SCAN": 9.1, "PBEsol": 8.7, "RPBE": 9.4, "spread": 0.7}}, "host_settled_by_eV": {"r²SCAN": 0.19}, "in_r²SCAN": {"start's_distance_from_the_void_Å": 0.9, "at_the_start": {"neighbours": {"Ni": {"count": 3, "shortest_Å": 2.64, "mean_Å": 2.69}, "Zr": {"count": 8, "shortest_Å": 2.62, "mean_Å": 2.9}}, "charge_e": -1.09, "volume_Å³": 17.8, "moment_μB": 0.0, "atoms_near": "Zr 2.34 -0.02 1.19; Ni -1.41 2.21 -0.26; Ni 1.18 -2.08 -1.18; Zr -0.42 0.93 -2.47; Zr -2.19 -1.23 1.00; Ni 0.28 -0.89 2.62; Zr -0.38 1.69 2.26; Zr -1.37 -2.01 -1.48; Zr 1.29 2.66 -0.34; Zr 0.42 -3.01 1.12; Zr 2.71 -0.21 -1.86; Zr -3.40 0.61 -0.94"}, "host_atoms_displaced_over_1_Å_at_the_start": {"Ni": 3, "Zr": 2}, "rise_in_the_cell's_pressure_on_insertion_GPa": 0.88, "estimated_change_at_a_relaxed_volume_eV": {"solution_energy": -0.05, "barrier": 0.01}, "at_the_top": {"neighbours": {"Ni": {"count": 1, "shortest_Å": 2.39, "mean_Å": 2.39}, "Zr": {"count": 7, "shortest_Å": 2.5, "mean_Å": 2.8}}, "charge_e": -1.22, "volume_Å³": 18.7, "moment_μB": 0.0, "atoms_near": "Ni 0.46 -1.17 2.04; Zr -1.34 -0.68 -1.99; Zr 2.01 0.99 1.28; Zr 1.80 -2.03 0.05; Zr -1.58 2.21 0.06; Zr -2.32 -0.87 1.27; Zr 0.77 1.79 -2.04; Ni 2.76 0.33 -1.17; Zr -1.29 0.81 3.09"}, "moving_most_across_the_top": "the guest", "at_the_end": {"neighbours": {"Ni": {"count": 3, "shortest_Å": 2.57, "mean_Å": 2.62}, "Zr": {"count": 8, "shortest_Å": 2.63, "mean_Å": 2.89}}, "charge_e": -1.14, "volume_Å³": 17.7, "moment_μB": 0.0}, "jump_Å": 3.76, "neighbours_left_behind": 7, "other_atoms_that_moved_over_1_Å": ["Zr 2.0", "Ni 1.9", "Ni 1.8", "Zr 1.6", "Ni 1.2", "Ni 1.0"], "band": [[0.0, 0.0], [0.2, 0.13], [0.5, 0.37], [0.9, 0.46], [1.3, 0.45], [1.8, 0.64], [2.5, 0.67], [3.1, 0.7], [3.7, 0.57], [3.7, 0.37], [3.8, 0.26]], "other_bands'_tops_eV": ["0.70", "0.70", "0.70", "0.89", "1.19 (unfinished)", "1.34 (unfinished)"], "moved_with_spin": false, "rise_in_the_cell's_pressure_from_start_to_top_GPa": -0.08}}], "run_times": ["a search for paths on the learned potential PET-MAD-S 1.6 (101 atoms): 2,599 s on 16 vCPUs (AMD EPYC).", "r²SCAN relaxations and elastic bands in our DFT code, for a guest in a void, 13 runs (101 atoms): 60 to 144 s each on one H200.", "searches for saddles and their ends with the learned potential PET-MAD, and not DFT, 6 runs (101 atoms): 1,640 to 4,162 s each on 16 vCPUs (AMD EPYC, Intel Xeon).", "searches for lower electronic states, and single points in r²SCAN, PBEsol and RPBE, in our DFT code, 8 runs (100 to 101 atoms): 43 to 156 s each on one H200.", "a search for paths on the learned potential PET-MAD-S 1.6 (101 atoms): 1,231 s on 4 vCPUs (AMD EPYC).", "r²SCAN relaxation of an element's crystal in our DFT code (1 atoms): 9 s on 8 vCPUs (AMD EPYC).", "PBEsol relaxation of an element's crystal in our DFT code (1 atoms): 7 s on 8 vCPUs (AMD EPYC).", "RPBE relaxation of an element's crystal in our DFT code (1 atoms): 8 s on 8 vCPUs (AMD EPYC).", "searches for lower electronic states, and single points in r²SCAN, PBEsol and RPBE, in our DFT code, 2 runs (100 atoms): 48 to 51 s each on one H100."]}